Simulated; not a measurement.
{"formula": "(NS2)(AsF6)", "space_group": "C2/m", "property": "refractive index and optical absorption", "method": {"name": "r²SCAN+rVV10 by independent particles, moved to HSE06's gap, without excitons, local fields, phonons or spin–orbit coupling", "program": "dft", "known_error": "In our tests on three crystals of molecules or rare-gas atoms the refractive index was 6 to 9% too high, partly because their relaxed cells are denser than the measured ones."}, "notes": ["The onsets rest on HSE06's gap, which is too narrow in such crystals, and leave out excitons, which lower a real edge and so take back much of that error, or reverse it. In our two tests, that gap lay 0.3 and 0.4 eV above the measured edge of absorption.", "Coordinates of k are in the reciprocal axes of the conventional cell.", "The remaining notes are on the crystal's structure and ground state.", "In a crystal of molecules, the gap in r²SCAN+rVV10 was typically 35 to 45% narrower than by G₀W₀ in our tests."], "values": {"refractive_index_at_long_wavelengths": 1.86, "electronic_permittivity": 3.69, "refractive_index_at_589_nm": 1.99, "refractive_index_at_589_nm_by_polarisation": {"at 25° from c": 1.53, "along b": 1.54, "at 26° from a": 2.91}, "birefringence_at_long_wavelengths": 1.028, "birefringence_at_589_nm": 1.379, "abbe_number": 7.3, "onset_of_direct_absorption_at_1_per_μm_eV": 3.33, "onset_above_band_gap_eV": 0.01, "onset_of_direct_absorption_at_10_per_μm_eV": 3.41, "direct_absorption_at_589_nm_per_μm": 0, "efficiency_of_an_ideal_solar_cell_0.5_μm_thick_by_direct_absorption_percent": 2.1}, "structure": {"cell": {"a": 9.354, "b": 6.259, "c": 5.17, "beta": 90.58}, "sites": [["As", "2a", 0, 0, 0], ["N", "2d", 0, 0.5, 0.5], ["S", "4i", 0.3572, 0, 0.3696], ["F", "4i", 0.1024, 0, 0.7217], ["F", "8j", 0.1104, 0.1967, 0.1328]], "relaxed_in": "r²SCAN+rVV10", "starting_structure": "a calculated one from the Materials Project"}, "ground_state": {"method": "r²SCAN+rVV10", "program": "dft", "energy_above_hull_meV_per_atom": 62, "magnetic_order": "none"}, "notes_on_the_results": {"notes": ["Every transition is moved up by 0.69 eV, which makes the least direct gap 3.33 eV, as in HSE06. That is also its band gap, to within 0.02 eV.", "The transition across r²SCAN+rVV10's least direct gap, at the zone-boundary point k = (1, 0, 0), is allowed: its Kane energy 2|p|²/m is 1.79 eV, as a mean over polarisations.", "Some polarisation reaches 1 per μm at 3.33 eV, but from 4.40 to 5.00 eV none does, and only at 5.07 eV do they all. The first polarisation lies at 21° from a and the last at 15° from a, 7° apart. In between, the strongest absorption falls back to 0.00 per μm, at 4.58 eV.", "Up to 10 eV, the mean ε₂, smoothed by 0.1 eV, has 6 peaks, of which the lowest in energy and the most prominent are 11 at 3.6 eV, 0.82 at 6.2 eV, 1.8 at 9.0 eV and 2.0 at 10.0 eV.", "The mean indices, the absorption, its onsets and the efficiency are from n and k averaged over the three principal polarisations, whose permittivities are the eigenvalues of the complex tensor. The electronic permittivity is the mean of those eigenvalues in the static limit, and so needn't be the mean index squared.", "At photon energies where a polarisation has a negative ε₁ and an ε₂ under 0.05, it reflects light and hardly absorbs it, so its k counts as zero in the absorption, the onsets and the efficiency."]}, "run_times": {"this_property": ["HSE06 single point with band energies (10 atoms, 75 k-points, bands at 6 k-points): 17 s on 16 vCPUs (AMD EPYC).", "r²SCAN+rVV10 single point with independent-particle optics (10 atoms, 135 k-points, 70 bands, k·p interpolation between the k-points): 45 s on 4 vCPUs (Intel Xeon).", "r²SCAN+rVV10 single point with independent-particle optics (10 atoms, 135 k-points, 1 k-point for the optics, 17 empty bands): 25 s on 4 vCPUs (Intel Xeon).", "Together these used 9.2 vCPU-minutes."]}}